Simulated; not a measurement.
{"formula": "NbRh2Au", "space_group": "Pmmn", "property": "electric field gradients and quadrupole couplings", "method": {"name": "r²SCAN", "program": "dft", "known_error": "These runs use's own PAW data, which differ from the ground state's."}, "notes": ["The gradients are for atoms at rest. Vzz is the tensor's principal value of largest size. A coupling is the size of eQVzz/h, for the isotope's tabulated quadrupole moment Q (Stone, IAEA, INDC(NDS)-0833, 2021).", "Spin–orbit coupling is left out, which can move the gradients at and beside Au. In our tests it moved some heavy elements' by next to nothing, and Bi's in Bi₂Se₃ by over half."], "caution": "Some of these results are doubtful; see the notes after them.", "values": {"sites": {"Nb": {"Vzz_1e21_V_per_m2": -1.63, "asymmetry": 0.88, "isotope": "93Nb", "quadrupole_coupling_size_MHz": 12.6, "highest_NQR_line_MHz": 1.96}, "Rh": {"Vzz_1e21_V_per_m2": -2.99, "asymmetry": 0.16}, "Au": {"Vzz_1e21_V_per_m2": 6.15, "asymmetry": 0.67, "Vzz_axis": "along b (towards a neighbouring Nb)", "isotope": "197Au", "quadrupole_coupling_size_MHz": 81.3, "highest_NQR_line_MHz": 43.6}}}, "structure": {"origin_choice": 2, "cell": {"a": 4.473, "b": 5.75, "c": 4.779}, "sites": [["Nb", "2a", 0.25, 0.25, 0.191], ["Rh", "4e", 0.25, 0.0037, 0.6773], ["Au", "2b", 0.25, 0.75, 0.1766]], "relaxed_in": "r²SCAN", "starting_structure": "a calculated one from the Alexandria database"}, "ground_state": {"method": "r²SCAN", "program": "dft", "energy_above_hull_meV_per_atom": 28, "magnetic_order": "none"}, "notes_on_the_results": {"notes": ["By Löwdin's projections in the DFT code, Au's d orbitals hold 9.53 electrons, and dxy + dx²−y² − (dxz + dyz)/2 − dz² is +0.02, with z along the axis of Vzz. These counts move charge from anions to cations, so they compare only between sites with like neighbours, and to about 0.03 electron. A positive imbalance makes Vzz more positive, but uneven p orbitals, which aren't counted, often outweigh it.", "The gradient at Au is less sure than the known error says. Those of linear gold(I) were 11 to 38% too small, and those of square-planar gold(III) up to 1.9 mm/s off, most of all where the measured one is near zero.", "At Nb and Rh, a coarser mesh of k-points may change the gradient by up to a quarter, or by 0.04 × 10²¹ V/m² where it is small.", "Where the asymmetry is near 1, Vzz's sign and axis say little."]}, "run_times": {"this_property": ["r²SCAN single point with electric field gradients (8 atoms, 3,120 k-points): 3.2 min on 4 vCPUs (Intel Xeon).", "r²SCAN single point with electric field gradients on a coarser k-mesh as a check (8 atoms, 1,440 k-points): 95 s on 4 vCPUs (Intel Xeon).", "r²SCAN single point (8 atoms, 672 k-points): 33 s on 4 vCPUs (AMD EPYC).", "Together these used 22 vCPU-minutes."]}}